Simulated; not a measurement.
{"formula": "CdI2", "space_group": "P3m1", "property": "band gap under pressure", "method": {"name": "r²SCAN+rVV10, from cells of slightly less and more volume with the shape and atoms relaxed, at 0 K", "program": "dft", "known_error": "In our tests of r²SCAN on nine mostly stiff crystals without moments, the gap's dE/d ln V was on average 1.0 eV from the measured one and its dE/dP 7 meV per GPa, though a soft crystal's error per GPa can be many times that."}, "notes": ["Its molecules, chains or layers are only weakly bound to one another, so the modulus, and any slope per GPa, is rough.", "The slopes leave out spin–orbit coupling, which can change them.", "The remaining notes are on the crystal's structure and ground state.", "The gap of a halide in r²SCAN+rVV10 is typically 25 to 35% too narrow, by our tests.", "With spin–orbit coupling a gap in r²SCAN+rVV10 is usually too narrow, so it needn't be nearer the real one than the gap without."], "caution": "Some of these results are doubtful; see the notes after them.", "values": {"gap_slope_with_pressure_meV_per_GPa": -67.8, "gap_slope_with_log_volume_eV": 1.17, "least_direct_gap_slope_with_log_volume_eV": 0.97, "hydrostatic_bulk_modulus_GPa": 17.3}, "measured": ["Measured on CdI2 (phase not stated): bulk modulus 17.4 GPa.", "Measured on CdI2 (CdI2 type, P-3m1): bulk modulus 18.04 GPa (298 K, isothermal, Hill average of single-crystal elastic constants, Brillouin scattering).", "Measured on CdI2 (CdI2 type, P-3m1): bulk modulus 18.04 GPa (298 K, isothermal, Hill average from single-crystal constants, Brillouin scattering)."], "structure": {"cell": {"a": 4.247, "c": 20.684}, "sites": [["Cd", "1a", 0, 0, 0], ["Cd", "1a", 0, 0, 0.3334], ["Cd", "1b", "1/3", "2/3", 0.6666], ["I", "1a", 0, 0, 0.5835], ["I", "1b", "1/3", "2/3", 0.2503], ["I", "1b", "1/3", "2/3", 0.9169], ["I", "1c", "2/3", "1/3", 0.0832], ["I", "1c", "2/3", "1/3", 0.4165], ["I", "1c", "2/3", "1/3", 0.7498]], "relaxed_in": "r²SCAN+rVV10", "starting_structure": "a calculated one from the Materials Project"}, "ground_state": {"method": "r²SCAN+rVV10", "program": "dft", "energy_above_hull_meV_per_atom": 0, "band_gap_eV": 2.67, "band_gap_with_spin_orbit_eV": 2.37, "magnetic_order": "none"}, "notes_on_the_results": {"notes": ["With 2% less and more volume (steps of 0.02 in ln V), and the shape and atoms relaxed, the pressure changes by +0.38 and −0.31 GPa, which is a bulk modulus of 17.3 GPa. Each 1% of volume changes a by 0.18% and c by 0.63%.", "The r²SCAN+rVV10 gap changes by −23 meV when squeezed and by +24 meV when stretched, so dE/d ln V is 1.17 eV and dE/dP is −67.8 meV per GPa.", "The least direct gap changes by −19 meV when squeezed and by +20 meV when stretched, so its dE/d ln V is 0.97 eV and its dE/dP is −56.1 meV per GPa.", "A slope of under 1 eV in the volume is within the method's error, so even its sign is unsure."]}, "run_times": {"this_property": ["r²SCAN+rVV10 relaxation in a fixed cell, 5 runs (9 atoms, 162 k-points): from 14 s (1 step) to 24 s (4 steps) on 16 vCPUs (AMD EPYC), summing to 93 s.", "r²SCAN+rVV10 single point with band energies, 3 runs (9 atoms, 36 k-points, bands at 30 k-points): 24 to 27 s each on 4 vCPUs (AMD EPYC), summing to 75 s.", "Together these used 30 vCPU-minutes."]}}